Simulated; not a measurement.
{"step": "Ta(CH3)3Cl2* + Al(CH3)2Cl* → Ta(CH3)3Cl* + Al(CH3)2Cl2*", "face": "Al₃Ta(110)", "about": "Part of a network of reactions for the thermal atomic layer deposition of Al3Ta on itself. The slab was cut from the crystal at rev-vdW-DF2's lattice (a = 3.846, c = 8.550 Å), and is 8.1 Å thick, with its lowest 57% of atoms held and Al outermost. In rev-vdW-DF2 it had the lowest surface energy of 23 endings of 9 low-index faces that aren't polar, each in its smallest cell, at chemical potentials midway between those of the film's equilibria with its two neighbouring solids. In rev-vdW-DF2's tests of this slab with Cl, CO and an adatom, a finer k-mesh than the energies' moved an energy of adsorption by up to 0.01 eV (0.7%), a wider cell (where the site was the same) by 0.01 eV (0.6%), and more held layers by 0.04 eV (2.3%), where the percentages are of those energies' mean size.", "method": "Plane-wave PAW DFT in our DFT code. rev-vdW-DF2 made the structures and vibrations, from starts that learned potentials proposed, and r²SCAN+rVV10, optB88-vdW and RPBE are single points on those structures. optB88-vdW is close kin to rev-vdW-DF2, so their agreement shows little, and RPBE has no dispersion, so it binds large fragments too weakly. A star marks what is adsorbed. Each fragment is alone in its cell on a clean face, where a film that grows is crowded and rough. Energies are electronic, with no zero-point energy unless they say so. The slab is Al88Ta24, with its lowest 64 atoms held, in a cell of 1.86 nm² by 27.5 Å, with a dipole correction. Its k-mesh is 2×2 shifted for structures and 3×3 shifted for energies, which are extrapolated from a Gaussian smearing of 0.2 eV. Each energy had a search for lower electronic states. rev-vdW-DF2's also tested for a magnet, and the other methods have spin only where it found one. Wavenumbers are with the slab held still, so by the reduced mass the stretch of a bond to one of its atoms is too low, by up to about half where that atom is much the lighter. Reactants and products are each at their lowest found, and apart, from runs that aren't among those timed here. For a metal complex that any cycle doses, a whole silane, H2, O2, O3 and N2O, that is only among the forms in which it lands from the gas. Atoms count as bonded within 1.22 times the sum of their covalent radii plus 0.1 Å, and hollows of different stacking aren't told apart.", "search": "The learned potential PET-MAD began 36 scans and 80 guesses with the bonds half made, and refined the lowest. Another learned potential climbed from 32 copies of the lowest tops. DFT tried 3 of the lowest paths, and a lower one may exist. Moves between sites and conformers are taken to be faster than the step. One calculator jumped between all these structures, which is the likely cause of any warning on its trajectory's energy.", "known_errors": ["Against 15 barriers of small molecules on Ru, Rh, Ir and NiAl, derived from measurements (three are those of functionals that match molecular beams, one of them RPBE), the mean absolute error was 0.41 eV (46% of the mean size) in rev-vdW-DF2, 0.50 (55%) in r²SCAN+rVV10, 0.35 (39%) in optB88-vdW and 0.16 (18%) in RPBE. On average rev-vdW-DF2 put the 7 from the gas 0.56 eV (77%) too low, the 5 splittings on the surface 0.29 eV (31%) too low and the 3 recombinations 0.28 eV (22%) too high. In rev-vdW-DF2, 29 differences between them of over 0.2 eV (0.87 on average) were 58% off, and 86% had the right sign. So rev-vdW-DF2 missed our pass mark (0.2 eV and 25%, with differences under 50% off and 85% right in sign). RPBE met it. Trends between faces are barely tested. No measured case had a halogen, a precursor or a large ligand, or was on Mo or a silicide.", "In all 26 whole reactions that were checked against tabulated enthalpies (of metal halides, carbonyls and RuO₄), all four methods put the way from the gaseous precursor to the film too far uphill, by a mean 1.6 to 1.9 eV a molecule (47% to 57% of the mean size). Their spread doesn't show this error, and how it's shared among the steps is unknown.", "A random 162 steps were searched again on PET-MAD alone, about three times as hard and from another seed. In rev-vdW-DF2 its top was over 0.1 eV lower (about 14% of a typical barrier) in 24, and that much higher in 11. Only 10 of the lower ones were converged saddles that lead to the products, and those were at most 0.5 eV lower.", "As a test of the program alone, VASP made r²SCAN+rVV10 single points on the same structures for 1099 steps of smaller fragments without spin. Its barriers differed from our DFT code's by a mean 0.004 eV (0.6% of their mean size), and by at most 0.03."], "outcome": "On the lowest proposed path DFT couldn't converge this step's saddle, so the barrier is only an estimate, which may be too high or too low. The top is no stationary point: DFT relaxed it with its reacting coordinates held where PET-MAD's path was highest, and with springs on any other bond within the adsorbate that was about to part. Its distances from the slab were held too, as a first relaxation slid away from that point or was otherwise unsound. ", "reaction_energy_eV": {"rev-vdW-DF2": -1.6, "r²SCAN+rVV10": -1.51, "optB88-vdW": -1.57, "RPBE": -1.03, "range": "0.57 eV, 40% of their mean size (0.09 eV without RPBE)", "signs": "agree"}, "in_rev-vdW-DF2": {"apart": {"Ta(CH3)3Cl2*": "Cl to 1 Al", "Al(CH3)2Cl*": "Al to 3 Al and 1 Ta; C to 1 Al; Cl to 1 Al", "Al(CH3)2Cl2*": "Cl to 1 Al (×2)", "Ta(CH3)3Cl*": "Ta to 4 Al and 1 Ta; C to 1 Al (×3); Cl to 1 Al"}, "at_the_top": {"bonds_to_the_slab_Å": {"Cl14–Al(s)": [2.37, 2.56], "Al16–Al(s)": [2.72, 2.91, 3.03, 3.08], "Al16–Ta(s)": [2.75], "C21–Al(s)": [2.17], "Cl25–Al(s)": [2.35]}, "own_bonds_Å": {"Ta1–C2": 2.11, "Ta1–C6": 2.12, "Ta1–C10": 2.12, "Ta1–Cl15": 2.28, "Al16–C17": 1.99, "Al16–C21": 2.24, "Al16–Cl25": 2.67}, "bader_charge_e": -1.61, "bader_charges_e": {"Ta1": 2.04, "C2": -0.49, "C6": -0.52, "C10": -0.52, "Cl14": -0.87, "Cl15": -0.55, "Al16": 1.51, "C17": -0.7, "C21": -0.9, "Cl25": -0.85}, "work_function_eV": {"clean": 4.01, "with_it": 3.83}, "d_band_centre_of_the_bonded_atoms_when_clean_eV": 0.47, "moment_of_the_cell_μB": 0.73, "largest_move_of_a_slab_atom_Å": 0.21, "wavenumbers_cm-1": "34i 15i 11i 17 21 38 49 63 68 85 90 97 112 115 121 127 134 143 155 165 169 177 184 188 192 217 219 262 271 372 386 431 447 457 494 496 508 523 539 546 597 604 614 644 699 1143 1145 1152 1178 1200 1324 1337 1344 1346 1354 1361 1375 1386 1394 1399 2847 2853 2887 2898 2916 2916 2929 2930 2936 2953 2975 2982 2983 3005 3010"}}, "notes": ["Ta(CH3)3Cl2* is taken as it lands from the gas, with no full bond from its Ta to the slab. A form with one may be much lower, and may be the one in which it lands on another face.", "Whatever has over nine atoms other than H is in a wider cell than the rest. Each energy is taken against its own cell's clean slab.", "Past the top further bonds part, to give Ta(CH3)3Cl* + Al(CH3)2Cl* + Cl*, so the path doesn't end at the equation's products, and any backward rate follows only from detailed balance."], "run_times": ["a search for a fragment's poses with the learned potential PET-MAD (127 atoms): 844 s on 16 vCPUs (AMD EPYC).", "a search for a step's saddles with the learned potential PET-MAD (137 atoms): 6,189 s on 16 vCPUs (AMD EPYC).", "rev-vdW-DF2 search for a saddle and its ends in our DFT code, with the learned potential PET-MAD choosing the steps (137 atoms): 21,709 s on 16 vCPUs (AMD EPYC).", "rev-vdW-DF2 relaxation of a slab in our DFT code (112 atoms): 74 s on 16 vCPUs (AMD EPYC).", "rev-vdW-DF2 single point on a slab in our DFT code, with a search for lower electronic states, 2 runs (112 atoms): 42 to 577 s each on 16 vCPUs (AMD EPYC).", "r²SCAN+rVV10 single point on a slab in our DFT code, with a search for lower electronic states (112 atoms): 257 s on 16 vCPUs (AMD EPYC).", "optB88-vdW single point on a slab in our DFT code, with a search for lower electronic states (112 atoms): 103 s on 16 vCPUs (AMD EPYC).", "RPBE single point on a slab in our DFT code, with a search for lower electronic states (112 atoms): 89 s on 16 vCPUs (Intel Xeon).", "searches for saddles and their ends with a learned potential, and not DFT (137 atoms): 54 s on one shared H100.", "rev-vdW-DF2 relaxation of a held top in our DFT code, with the learned potential PET-MAD choosing the steps (137 atoms): 310 s on 16 vCPUs (AMD EPYC).", "rev-vdW-DF2 single point on a slab in our DFT code, with a search for lower electronic states (137 atoms): 451 s on 32 vCPUs (Intel Xeon).", "r²SCAN+rVV10 single point on a slab in our DFT code, with a search for lower electronic states (137 atoms): 1,371 s on 32 vCPUs (Intel Xeon).", "optB88-vdW single point on a slab in our DFT code, with a search for lower electronic states (137 atoms): 481 s on 32 vCPUs (Intel Xeon).", "RPBE single point on a slab in our DFT code, with a search for lower electronic states (137 atoms): 343 s on 32 vCPUs (Intel Xeon).", "rev-vdW-DF2 force constants of an adsorbate by finite differences in our DFT code, 5 runs (137 atoms): 1,408 to 4,098 s each on 16 vCPUs (AMD EPYC, Intel Xeon)."]}